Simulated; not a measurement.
{"formula": "Rb2(O2)Br2", "space_group": "P-3m1", "property": "Bader charges", "method": {"name": "r²SCAN+rVV10, with Bader's analysis of the density", "program": "our DFT code", "known_error": "In our tests on over 100 crystals, our DFT code's and VASP's mean charges of an element differed by 0.01 e in the median, and by about 0.3 e at most, in perchlorates, where our DFT code's match a calculation with all the electrons."}, "notes": ["A Bader charge is not an oxidation state: in a salt it's usually smaller, and in an alloy it also counts how the atoms share the space.", "Our own script averages the atoms' charges, and gives any maximum of the density on a bond between two like atoms of a non-metal or metalloid to those atoms.", "The remaining notes are on the crystal's structure and ground state.", "Where the moments lie on non-metals, the gap in r²SCAN+rVV10 can be far narrower than a hybrid functional's.", "r²SCAN+rVV10 can choose the wrong magnetic order, or give one to a crystal that really has none."], "caution": "The crystal's structure or ground state is in some doubt; see the notes after the results.", "structure": {"cell": {"a": 5.843, "c": 6.802}, "sites": [["Rb", "2d", "1/3", "2/3", 0.2494], ["Br", "2d", "1/3", "2/3", 0.7484], ["O", "2c", 0, 0, 0.089]], "relaxed_in": "r²SCAN+rVV10", "starting_structure": "a calculated one from the Alexandria database"}, "values": {"mean_charges_e": {"Rb": 0.85, "Br": -0.81, "O": -0.04}, "mean_basin_volumes_Å3": {"Rb": 29.2, "Br": 45.9, "O": 16.8}}, "ground_state": {"method": "r²SCAN+rVV10", "program": "our DFT code", "energy_above_hull_meV_per_atom": 44, "magnetic_order": "ferromagnetic", "kind_of_order_is_decided_in_this_method": false}, "notes_on_the_results": {"notes": ["The basins leave out 9% of the cell, where the density is under 0.001 electrons per bohr³.", "The remaining notes are on the crystal's structure and ground state.", "The crystal's relaxation began in space group C2/m with 6 atoms in the primitive cell, and ended within 0.03 Å of the higher symmetry of space group P-3m1.", "The magnetic order is undecided, since the lowest states are too close to rank with confidence."]}, "run_times": {"this_property": ["Our DFT code, r²SCAN+rVV10 single point with Bader charges (6 atoms, 252 k-points, spin-polarised): 17 s on 16 vCPUs (Intel Xeon)."]}}